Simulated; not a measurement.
{"formula": "GaTe0.114Se0.886", "space_group": "P6_3/mmc", "property": "random alloy", "of": {"alloy": "GaTe1-xSex", "x": 0.886}, "method": {"name": "r²SCAN+rVV10 on a special quasirandom cell of 88 atoms, at 0 K and without the entropy of mixing; the gap is HSE06's without spin–orbit coupling, self-consistent on one k-point, plus what a dense mesh adds in the end members, and with degenerate band edges averaged", "program": "The DFT code, and icet 4.0 for the arrangement", "known_error": "In our tests on 150 semiconductors to which it gave 1 to 4 eV, HSE06 missed the measured gap by 0.3 eV on average, and was up to about 1 eV too narrow in ionic ones; in 15 alloys, mostly of tetrahedral semiconductors, its bowing was 0.2 eV off on average."}, "notes": ["The distances are means over each shared site's 3 nearest atoms.", "The formation energy is relative to α-Ga, trigonal Se and trigonal Te."], "caution": "Some of these results are doubtful; see the notes after them.", "structure": {"cell": {"a": 3.789, "c": 16.314}, "sites": [["Ga", "4f", "1/3", "2/3", 0.1755], [{"Te": 0.114, "Se": 0.886}, "4f", "1/3", "2/3", 0.6038]], "relaxed_in": "r²SCAN+rVV10", "starting_structure": "one between the relaxed GaTe and GaSe, both begun in the structure of GaTe, which is a calculated one from the Materials Project"}, "values": {"band_gap_eV": 1.81, "band_gap_with_spin_orbit_eV": 1.78, "gap_type": null, "valence_top_at": "Γ", "conduction_bottom_at": "Γ", "gaps_to_the_conduction_edge_at_other_points_eV": {"M": 1.85, "K": 2.08}, "bowing_at_this_x_eV": 0.27, "end_members_gaps_in_this_structure_eV": {"GaTe": 0.89, "GaSe": 1.88}, "mixing_energy_meV_per_atom": 6.2, "interaction_parameter_eV_per_shared_site": 0.124, "formation_energy_eV_per_atom": -0.64, "density_g_per_cm3": 5.05, "volume_Å3_per_atom": 25.35, "volume_above_vegards_law_percent": 0.6, "mean_nearest_neighbour_distances_Å": {"Ga–Te": 2.63, "Ga–Se": 2.46}}, "ground_state": {"method": "r²SCAN+rVV10", "program": "dft", "energy_above_hull_meV_per_atom": 6}, "notes_on_the_results": {"notes": ["The direct and indirect gaps are too close to tell which is the smaller.", "The gap with spin–orbit coupling is HSE06's, less the 0.03 eV that the coupling takes from r²SCAN+rVV10's gap in this cell.", "The bowing is of the gap at Γ, which is 1.48 eV in GaTe and 1.88 in GaSe.", "The structure is the supercell's average, in GaTe's symmetry, and the atoms lie up to 0.21 Å from its sites. A learned potential took the relaxation's first steps, and DFT finished it."]}, "run_times": {"this_property": ["r²SCAN+rVV10 single point, 2 runs (8 atoms, 72 k-points): 8 s and 11 s (spin-polarised) on 4 vCPUs (AMD EPYC).", "r²SCAN+rVV10 relaxation (8 atoms, 98 k-points, 7 steps): 13 s on 4 vCPUs (AMD EPYC).", "r²SCAN+rVV10 relaxation (8 atoms, 243 k-points, 5 steps): 6 s on 16 vCPUs (AMD EPYC).", "r²SCAN+rVV10 single point with band energies (8 atoms, 128 k-points, bands at 79 k-points): 7 s on 16 vCPUs (AMD EPYC).", "r²SCAN+rVV10 single point with band energies, 2 runs (8 atoms, 128 k-points): 10 s (bands at 10 k-points) and 12 s (bands at 18 k-points) on 4 vCPUs (AMD EPYC).", "r²SCAN+rVV10+SOC single point with band energies (8 atoms, 72 k-points, bands at 9 k-points): 7 s on 16 vCPUs (AMD EPYC).", "The learned potential PET-MAD, first guess at the structure, which DFT may not use (8 atoms): 16 s on 4 vCPUs (AMD EPYC).", "r²SCAN+rVV10 single point, 3 runs (8 atoms): from 10 s (72 k-points, spin-polarised) to 13 s (88 k-points) on 4 vCPUs (AMD EPYC), summing to 34 s.", "r²SCAN+rVV10 relaxation (8 atoms, 72 k-points, 7 steps): 13 s on 4 vCPUs (AMD EPYC).", "r²SCAN+rVV10 relaxation, 2 runs: 7 s (8 atoms, 300 k-points, 5 steps) and 2.8 min (88 atoms, 2×2×2 k-mesh, 6 steps) on 16 vCPUs (AMD EPYC).", "r²SCAN+rVV10 single point with band energies, 4 runs (8 atoms): from 5 s (72 k-points, bands at 8 k-points) to 12 s (72 k-points, bands at 56 k-points) on 4 vCPUs (AMD EPYC), summing to 29 s.", "r²SCAN+rVV10 single point with band energies (88 atoms, 1 k-point, bands at 5 k-points): 42 s on 16 vCPUs (AMD EPYC).", "The learned potential PET-MAD, relaxations of the shaken end members, with the choice of their supercell (88 atoms): 45 s on 4 vCPUs (AMD EPYC).", "HSE06 single point with band energies, 4 runs (8 atoms, bands at 3 k-points): from 19 s (98 k-points) to 29 s (11 k-points) on 16 vCPUs (AMD EPYC), summing to 98 s.", "icet and the learned potential PET-MAD, search for a special quasirandom structure, and its relaxation to start DFT from (88 atoms): 64 s on 4 vCPUs (AMD EPYC).", "r²SCAN+rVV10+SOC single point with band energies, 2 runs (8 atoms, 11 k-points, bands at 3 k-points): 12 to 14 s each on 4 vCPUs (AMD EPYC).", "r²SCAN+rVV10+SOC single point with band energies (88 atoms, 1 k-point, bands at 1 k-point): 87 s on 16 vCPUs (AMD EPYC).", "HSE06 single point with unfolded bands (88 atoms, 1 k-point, bands at 3 k-points): 30 min on 32 vCPUs (AMD EPYC).", "Together these used 18 vCPU-hours.", "Of these, the runs added for a random alloy's supercell (methods run: r²SCAN+rVV10, a learned potential, HSE06, r²SCAN+rVV10+SOC) used 18 vCPU-hours.", "A calculation may also rest on runs that weren't added for it.", "Its runs, timed or not, include those on its pure end members."]}}